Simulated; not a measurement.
{"formula": "Cu2MgSiTeSe3", "space_group": "Cm", "property": "self-trapping of a carrier as a small polaron", "of": {"carrier": "electron"}, "method": {"name": "r²SCAN supercell at one k-point, searched from several distortions in PBEsol, with the carrier's self-interaction avoided by taking its energy from an orbital of the distorted, neutral cell and its forces from a run with a twentieth of it, and corrected for the cell's size", "program": "VASP 6.6.1, with our DFT code for the permittivities, and pydefect 0.10.1 for the correction", "known_error": "In 34 cases in oxides and halides, of which only three were free holes, it agreed with measurement on whether a carrier traps itself."}, "notes": ["A starting distortion around a single atom was calculated for Si and Cu, and for no other element.", "Only a few of the crystal's bonds and sites were distorted, so a trap elsewhere isn't ruled out.", "The values leave out spin–orbit coupling.", "The remaining notes are on the crystal's structure and ground state.", "r²SCAN puts Cu's and Ag's filled d levels too high, so such a compound's gap is typically 0.6 to 1.1 eV too narrow, and can close."], "structure": {"cell": {"a": 8.221, "b": 8.182, "c": 6.846, "beta": 125.95}, "sites": [["Cu", "4b", 0, 0.2374, 0], ["Mg", "2a", 0.4959, 0, 0.4671], ["Si", "2a", 0.9797, 0, 0.4823], ["Te", "2a", 0.3571, 0, 0.7535], ["Se", "2a", 0.885, 0, 0.7397], ["Se", "4b", 0.3611, 0.2746, 0.2292]], "relaxed_in": "r²SCAN", "starting_structure": "a calculated one from the Open Quantum Materials Database"}, "values": {"trapping_energy_eV": 0.0}, "ground_state": {"method": "r²SCAN", "program": "our DFT code", "energy_above_hull_meV_per_atom": 49, "magnetic_order": "none"}, "notes_on_the_results": {"notes": ["The supercell has 48 atoms, and its images lie 10.7 Å apart. In that cell, at one mean-value k-point, away from Γ, VASP relaxed two starting distortions with PBEsol, in which none bound the electron, and then the likeliest of them with r²SCAN. In r²SCAN, at that k-point, the undistorted cell's lowest empty orbital is 37% on Se, 28% on Si, 16% on Te, 13% on Cu and 6% on Mg, counting only what lies within spheres about the atoms, which would miss much of it if it is s-like.", "No self-trapped electron was found. Held on and around one Si (one with 3 Se and 1 Te neighbours), it costs 0.45 eV more than a free electron at the conduction-band bottom, and is on the verge of spreading out. So the trapping energy is given as 0. A large polaron, wider than the cell, isn't ruled out."]}, "run_times": {"this_property": ["Our DFT code, r²SCAN single point (8 atoms, 60 k-points): 10 s on 4 vCPUs (AMD EPYC).", "Our DFT code, r²SCAN DFPT Γ-point phonons, permittivity and Born charges with their ground state (8 atoms, 128 k-points, 432-point k-mesh for the density and further k-points of its own for the field's response): 2.3 min on 16 vCPUs (AMD EPYC).", "pydefect, finite-size charge corrections: 5 s on 4 vCPUs (Intel Xeon)."]}}